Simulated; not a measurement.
{"formula": "BaSr2In", "space_group": "P4mm", "property": "plasma frequency and Fermi velocity", "method": {"name": "r²SCAN", "program": "The DFT code and BoltzTraP2 26.3.1", "known_error": "In our tests on 28 metals, its plasma frequencies missed the measured ones by 13% in the median and were mostly too high, most of all in the magnets Fe and FeSn, at 1.7 and 2.6 times the measured."}, "notes": ["BoltzTraP2 interpolated the bands from 387 irreducible k-points. The sums over the Fermi surface are at 300 K, without spin–orbit coupling. The plasma frequency is Drude's, unscreened. All electrons are taken to have one mean free path λ, which isn't calculated. Correlations that make electrons heavier are left out.", "These are the figures of the magnetic order that is given, and can change much with that order."], "caution": "The crystal's structure or ground state is in some doubt; see the notes after the results.", "values": {"plasma_frequency_eV": 2.28, "rms_fermi_velocity_1e5_m_per_s": 4.34, "resistivity_times_mean_free_path_1e-16_ohm_m2": 47.1, "lowest_plasma_frequency_eV": 0.44, "highest_plasma_frequency_eV": 2.78, "resistivity_times_mean_free_path_along_best_axis_1e-16_ohm_m2": 32.0, "resistivity_times_mean_free_path_along_worst_axis_1e-16_ohm_m2": 780}, "structure": {"cell": {"a": 4.151, "c": 11.023}, "sites": [["Ba", "1a", 0, 0, 0], ["Sr", "1a", 0, 0, 0.3703], ["Sr", "1b", 0.5, 0.5, 0.6727], ["In", "1b", 0.5, 0.5, 0.2002]], "relaxed_in": "r²SCAN", "starting_structure": "a calculated one from the Alexandria database"}, "ground_state": {"method": "r²SCAN", "program": "dft", "energy_above_hull_meV_per_atom": 49, "magnetic_order": "antiferromagnetic"}, "notes_on_the_results": {"notes": ["The plasma frequency is 2.78 eV in the ab plane and 0.44 along c, with a root mean square of 2.28. On their own k-mesh, these sums have 0.50 states per eV and atom at the Fermi level.", "The resistivity times λ is 32.0 × 10⁻¹⁶ Ω m² in the ab plane and 780 along c, with a harmonic mean of 47.1.", "The remaining notes are on the crystal's structure and ground state.", "Only some starts reach its moments, and DFT often gives such a metal moments that the real one lacks, so this one's may not be real."]}, "run_times": {"this_property": ["r²SCAN single point with band energies, 7 runs (8 atoms, 288 k-points, spin-polarised): from 23 s (bands at 40 k-points) to 86 s (bands at 320 k-points) on 16 vCPUs (AMD EPYC), summing to 6.0 min.", "BoltzTraP2, band interpolation and Boltzmann transport, 4 runs (8 atoms, 12 bands): from 4 s (40 irreducible k-points) to 6 s (387 irreducible k-points) on 4 vCPUs (AMD EPYC), summing to 20 s.", "Together these used 97 vCPU-minutes."]}}